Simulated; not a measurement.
{"formula": "Ag2Cr2GeS6", "space_group": "C2/m", "property": "lattice thermal conductivity", "of": {"temperature_K": 600}, "method": {"name": "the phonons' Boltzmann equation with three-phonon, four-phonon and isotope scattering but none by spins, and wave-like tunnelling between branches, on forces from r²SCAN", "program": "The DFT code, phono3py 4.13 and FourPhonon 1.3, with our own scripts for the force constants", "known_error": "In our tests near 300 K, some in PBEsol, crystals that were too anharmonic for this method or had imaginary modes came out at 0.3 to 4 times the measured value."}, "notes": ["The crystal is taken as perfectly ordered, and any mixing of its elements on one kind of site, as in a solid solution, would usually lower the conductivity, and greatly if their masses differ widely.", "The forces are those of the antiferromagnetic state that was calculated, at 0 K. Heat that the spins carry is left out, and so is their scattering of phonons. That scattering would lower the lattice's part, above all where the spins are disordered. In our test at 300 K, MnF₂, MnO and MnTe, and NiO and Fe₂O₃ with a U, came out at 0.7 to 1.4 times their measured conductivities, but Cr₂O₃ at 3.4 times.", "An element's sites are numbered in the order in which the structure lists them.", "Wavevectors q are in the reciprocal axes of the conventional cell.", "The remaining notes are on the crystal's structure and ground state.", "r²SCAN can choose the wrong magnetic order, or give one to a crystal that really has none."], "caution": "Some of these results are doubtful; see the notes after them.", "values": {"conductivity_W_per_m_K": null}, "structure": {"cell": {"a": 6.087, "b": 10.418, "c": 7.274, "beta": 98.67}, "sites": [["Ag", "4g", 0, 0.1601, 0], ["Cr", "4h", 0, 0.3409, 0.5], ["Ge", "2c", 0, 0, 0.5], ["S", "4i", 0.3583, 0, 0.6863], ["S", "8j", 0.1359, 0.1687, 0.3215]], "relaxed_in": "r²SCAN", "starting_structure": "a calculated one from the Alexandria database"}, "ground_state": {"method": "r²SCAN", "program": "dft", "energy_above_hull_meV_per_atom": 38, "magnetic_order": "antiferromagnetic"}, "notes_on_the_results": {"notes": ["The conductivity isn't settled, since at 600 K the calculated widths of its phonons are on average 10.8% of their frequencies, and we trust this perturbation theory only up to 8%. Without four-phonon scattering, whose calculated rates are unsure once they are so high, the mean width would be 1.8%. The fitted force constants give no imaginary phonon.", "The solution itself came to 2.22 W/(m K), as a mean over directions. That and the figures below may be far off, and count as no values. In our tests, crystals that were too anharmonic mostly came out at 0.4 to 0.9 times their measured conductivities, but CuI at 4 times. The force constants were fitted to the forces in 64 randomly displaced supercells, with Born charges found by perturbation theory with PBEsol+U, on the crystal as relaxed in that, with a U of 2.8 eV on Cr.", "By direction, the solution came to 2.51 W/(m K) along a, 2.05 along b and 1.96 along c, and its principal values are 1.76, 2.05 and 2.85. The lowest lies 25° from c.", "The heat capacity is 1.94 MJ/(m³ K). In displacements as large as classical thermal motion's, the cubic forces are 24% of the harmonic ones. The strongest bonds set that figure, which says little of a loosely held atom. Over all the modes, most of which carry little heat, the phonons' widths are on average 10.8% of their frequencies, and would be 1.8% without four-phonon scattering. Four-phonon collisions make 22% of the scattering of those that carry the heat.", "Half of the heat is carried by phonons below 89 cm⁻¹, and nine tenths below 175, in a spectrum that reaches 408. Half is carried by free paths of over 8.2 nm, in modes that hold 2.7% of the heat capacity. Half is carried by phonons that are faster than 2.9 km/s, and half by those that live longer than 2.6 ps. These medians follow whichever modes still carry the heat, so more scattering can raise them.", "By frequency, in steps of 25 cm⁻¹ from zero, the shares of the heat are 13, 5, 14, 29, 13, 7, 7, 4 and 1%, with 4% above 225. By branch, counted from the lowest at each wavevector, the first 6 carry 10, 4, 0, 0, 21 and 20%, and the other 27 together 44%.", "These are the 8 modes with the largest shares of the heat on this mesh of 810 wavevectors, each with its number of equivalent wavevectors, its frequency, speed and lifetime, and their joint share: branch 1 at q = (1/9, 0, 0), ×2, 12 cm⁻¹, 5.2 km/s, 46 ps, 5.2%; branch 2 at q = (1/9, 0, −1/9), ×2, 19 cm⁻¹, 5.7 km/s, 22 ps, 2.7%; branch 1 at q = (1/9, 0, −1/9), ×2, 19 cm⁻¹, 2.7 km/s, 40 ps, 1.1%; branch 2 at q = (1/9, 0, 0), ×2, 19 cm⁻¹, 2.8 km/s, 25 ps, 0.8%; branch 1 at q = (1/9, 1/5, 0), ×4, 14 cm⁻¹, 4.7 km/s, 4.5 ps, 0.7%; branch 5 at q = (0, 3/5, 1/9), ×4, 45 cm⁻¹, 3.8 km/s, 8.5 ps, 0.6%; branch 7 at q = (1/9, 2/5, 0), ×4, 92 cm⁻¹, 5.0 km/s, 4.1 ps, 0.5%; branch 5 at q = (2/9, 3/5, 0), ×4, 49 cm⁻¹, 3.7 km/s, 7.6 ps, 0.5%. The modes nearest Γ also stand for the longer waves that the mesh misses, so their shares, and those of the lowest frequencies, depend on the mesh. The four-phonon rates are sampled at random, so the lifetime and share of a mode that is scattered mostly that way can be far off.", "It would be 78% higher without four-phonon scattering, 1% higher with one isotope of each element, and the same by relaxation times. The rise without four-phonon scattering is more than those collisions' share suggests, partly since it rests on modes with little other scattering, which are sampled coarsely. Tunnelling between modes gives 10% of it, or 0.22 W/(m K), which is left out of the shares of the heat above. Our own correction for the longest sound waves, which phono3py's mesh samples poorly, gives 5% of the conductivity. In grains of 100 nm, whose walls scatter every phonon, it is 1.94 W/(m K), or 87% as much. That includes 0.22 W/(m K) of tunnelling, which was calculated again with the walls' scattering added to the modes' widths. Of the heat in those grains, tunnelling aside, half is carried below 92 cm⁻¹ and nine tenths below 179, and the lowest three branches carry 8%. With tunnelling, the conductivity within such a grain is 2.27 W/(m K) along a, 1.91 along b and 1.53 along c. Tunnelling isn't calculated again for the mean values without four-phonon scattering and with one isotope of each element, but is held at 0.22 W/(m K).", "By the fitted force constants, the lowest optical mode at Γ is 24 cm⁻¹, moving the atoms mostly along a, with 99% of its kinetic energy on Ag; and the lowest mode of the waves that double the cell, at q = (0, 0, 1/2), is 10 cm⁻¹, moving the atoms mostly along a, with 49% of its kinetic energy on S (31% on S2 and 18% on S1), 28% on Cr and 20% on Ge. Under 40 cm⁻¹ the fit can be off by tens of cm⁻¹, and can hide a weak instability. A mode can be low because its atoms are heavy, so these shares needn't show which atom is held most loosely.", "At 600 K its phonons are strongly damped. Heat then also shifts their frequencies, which is left out, and can change the value by a third or more.", "In its harmonic spectrum, by frozen waves, a mode at Γ or on the zone's boundary is too soft, beside the calculation's noise, to be sure of its frequency or that it's real.", "The remaining notes are on the crystal's structure and ground state.", "Without a U, the gap in r²SCAN of a compound with moments on an open d shell can be several times too narrow."]}, "run_times": {"this_property": ["Drawing of randomly displaced supercells: 2 s on 4 vCPUs (AMD EPYC).", "r²SCAN single point, 68 runs (spin-polarised): from 19 s (66 atoms, 4 k-points) to 1.9 min (110 atoms, 9 k-points) on 16 vCPUs (AMD EPYC), summing to 49 min.", "PBEsol+U single point (22 atoms, 30 k-points, spin-polarised): 26 s on 4 vCPUs (AMD EPYC).", "PBEsol+U single point (22 atoms, 80 k-points, spin-polarised): 18 s on 16 vCPUs (AMD EPYC).", "PBEsol+U relaxation (22 atoms, 30 k-points, spin-polarised, 8 steps): 21 s on 16 vCPUs (AMD EPYC).", "PBEsol+U single point with band energies, 3 runs (22 atoms, 80 k-points, spin-polarised): from 24 s (bands at 26 k-points) to 41 s (bands at 77 k-points) on 16 vCPUs (AMD EPYC), summing to 1.7 min.", "PBEsol+U DFPT permittivity and Born charges with their ground state (22 atoms, 60 k-points, further k-points of its own for the field's response, spin-polarised): 3.3 min on 16 vCPUs (AMD EPYC).", "phono3py and FourPhonon, phonon Boltzmann transport with three-phonon scattering and randomly sampled four-phonon processes, after a fit of force constants to given forces (11 atoms, 810 three-phonon q-points): 4.8 min on 16 vCPUs (AMD EPYC).", "Together these used 16 vCPU-hours."]}}